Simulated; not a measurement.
{"layers_of": "N", "formula": "N", "series": "Only the coverage changes.", "face": "MnP-type RhSi(011)", "about": "Part of a network of reactions for the thermal atomic layer deposition of RhSi on itself. The slab was cut from the crystal at rev-vdW-DF2's lattice (a = 5.570, b = 3.107, c = 6.393 Å), and is 7.0 Å thick, with its lowest 50% of atoms held and Si outermost. In rev-vdW-DF2 it had the lowest surface energy of 38 endings of 9 low-index faces that aren't polar, each in its smallest cell, at chemical potentials midway between those of the film's equilibria with its two neighbouring solids. In rev-vdW-DF2's tests of this slab with Cl, CO and an adatom, a finer k-mesh than the energies' moved an energy of adsorption by up to 0.02 eV (1.2%), and more held layers by 0.05 eV (3.8%), where the percentages are of those energies' mean size. The film is taken to be this form of the crystal, though it may grow in another, or be amorphous.", "method": "Plane-wave PAW DFT in our DFT code. rev-vdW-DF2 made the structures and vibrations, from starts that learned potentials proposed, and r²SCAN+rVV10, optB88-vdW and RPBE are single points on those structures. optB88-vdW is close kin to rev-vdW-DF2, so their agreement shows little. RPBE has no dispersion, so it binds large fragments too weakly, to the slab and to each other. A star marks what is adsorbed. Energies are electronic, with no zero-point energy unless they say so. PET-MAD ran with D3 dispersion. The slab is Rh48Si48, with its lowest 48 atoms held, in a cell of 1.58 nm² by 22.5 Å, with a dipole correction. Its k-mesh is 2×2 shifted for structures and 2×2 shifted for energies, which are extrapolated from a Gaussian smearing of 0.2 eV. Each energy had a search for lower electronic states. rev-vdW-DF2's also tested for a magnet, and the other methods have spin only where it found one. Each layer is the lowest that was found with every copy whole and touching the slab, and with no atom of the slab over about 1.8 Å from its site. It has to repeat with the cell, so an order that doesn't fit is missed. Copies may not come within bonding distance, of about 1.25 single bonds, except by metal, Si or B atoms, or as bare P. Nothing here tests a layer against breaking up, or against a compound of the film.", "known_errors": ["Against 9 binding energies of H, O and small molecules on Ru, Rh and Ir, derived from measurements, the mean absolute error was 0.33 eV (29% of the mean size) in rev-vdW-DF2, 0.49 (43%) in r²SCAN+rVV10, 0.33 (29%) in optB88-vdW and 0.29 (25%) in RPBE. In rev-vdW-DF2, all of them were too strong. RPBE's error is mostly that of NH₃ and two alkanes, which it binds too weakly or not at all. In rev-vdW-DF2, 7 differences between them of over 0.2 eV (0.61 on average) were 25% off, and 100% had the right sign. So rev-vdW-DF2 missed our pass mark (0.2 eV and 25%, with differences under 50% off and 85% right in sign). Trends between faces are barely tested. No measured case had a halogen, a precursor or a large ligand, or was on Mo or a compound.", "Against the 7 densest layers seen in vacuum on Ru and Rh, the mean absolute error was 0.10 of a layer (17% of the mean size) in rev-vdW-DF2, 0.14 (23%) in r²SCAN+rVV10, 0.10 (17%) in optB88-vdW and 0.08 (14%) in RPBE. Ours end where one more molecule binds by under 30 kT, partly at assumed temperatures, and Cl's and Br's were 56% and 31% too dense in rev-vdW-DF2, though slow sticking may limit the measured ones. Against 2 measured falls of binding with coverage on Ru, the mean absolute error was 0.18 eV (41% of the mean size) in rev-vdW-DF2, 0.15 (34%) in r²SCAN+rVV10, 0.18 (40%) in optB88-vdW and 0.07 (16%) in RPBE. So rev-vdW-DF2 met our pass mark (20% in the layers, and 0.2 eV and 50% in the falls). No measured case was of a large ligand, or on Mo or a compound.", "For 42 random fragments and faces, a search twice as long from another seed differed by 0.010 eV a copy on average over 216 counts (4% of their mean change with coverage), and 0.24 at worst, where no atom of the slab had moved by over 0.8 Å. Where one had, it was 0.037 eV a copy on average over 69 counts (11% of their mean change with coverage), and 0.23 at worst.", "In 54 random cases with no spin in the narrower cells, VASP's r²SCAN+rVV10 gave the changes in a copy's mean energy with coverage within 0.011 eV of this program's on average (2.4% of their mean size), and 0.05 eV at worst."], "search": "At each count the learned potential PET-MAD began 64 to 128 relaxations, of ordered and random arrangements and of changes to the lowest. Another learned potential also ranked the lowest, with short anneals. DFT relaxed up to 4 of each count, and a lower one may exist.", "reaction": "½ N2(g) → N*", "how_to_read": "A further copy's energy is the mean for those added since the row before. Structures have z from the clean slab's highest atom. Only the last listed copy vibrates, with everything else still, and it needn't be a typical one.", "clean_face_in_rev-vdW-DF2": {"sides_Å": [[13.22, 0.0], [-5.57, 11.98]], "repeats_of_its_smallest_cell": 4, "work_function_eV": 4.84, "highest_atoms_Å": "Si 11.71 0.80 -1.38; Si 7.02 3.80 -1.38; Si -2.37 9.79 -1.38; Si 2.32 6.80 -1.38; Si 4.75 9.46 -1.38; Si 5.62 0.48 -1.38; Si 9.45 6.47 -1.38; Si 0.93 3.47 -1.38; Rh 2.45 9.17 -0.78; Rh 3.32 0.18 -0.78; Rh 7.15 6.17 -0.78; Rh -1.38 3.18 -0.78; Rh 7.72 1.59 -0.78; Rh 3.02 4.59 -0.78; Rh 6.85 10.58 -0.78; Rh -1.67 7.58 -0.78; Rh 4.15 11.64 -0.54; Rh 5.02 2.65 -0.54; Rh 8.85 8.64 -0.54; Rh 0.33 5.65 -0.54; Rh 4.55 7.17 -0.54; Rh -0.15 10.17 -0.54; Rh 9.24 4.18 -0.54; Rh 0.72 1.18 -0.54; Si 9.94 1.96 0.00; Si 5.25 4.96 0.00; Si -4.14 10.95 0.00; Si 0.55 7.96 0.00; Si 1.85 11.34 0.00; Si 2.72 2.35 0.00; Si 6.54 8.35 0.00; Si -1.97 5.35 0.00"}, "layers": [{"copies": 1, "per_nm²": 0.6, "each_further_copy_eV": {"rev-vdW-DF2": 0.69, "r²SCAN+rVV10": 0.73, "optB88-vdW": 0.66, "RPBE": 1.02, "range": "0.36 eV, 46% of their mean size (0.07 eV without RPBE)", "signs": "agree"}, "in_rev-vdW-DF2": {"copies_by_their_bonds": {"N to 2 Rh and 2 Si": 1}, "bonds_to_the_slab_Å": {"N–Rh": "2.23 to 2.24", "N–Si": "1.79 to 1.84"}, "mean_bader_charge_e": -1.63, "work_function_eV": 4.88, "largest_move_of_a_slab_atom_Å": 0.3, "the_last_copy's_wavenumbers_cm-1": "255 443 561", "structure_Å": "N -3.44 12.54 0.90"}}, {"copies": 4, "per_nm²": 2.5, "mean_of_all_copies_eV": {"rev-vdW-DF2": 0.59, "r²SCAN+rVV10": 0.57, "optB88-vdW": 0.54, "RPBE": 1.02}, "in_rev-vdW-DF2": {"copies_by_their_bonds": {"N to 2 Rh and 2 Si": 3, "N to 1 Rh and 2 Si": 1}, "bonds_to_the_slab_Å": {"N–Rh": "2.04 to 2.39", "N–Si": "1.73 to 1.83"}, "to_the_nearest_other_copy_Å": "2.81 to 3.01", "mean_bader_charge_e": -1.74, "work_function_eV": 4.95, "largest_move_of_a_slab_atom_Å": 0.9, "the_last_copy_is_bonded": "N to 1 Rh and 2 Si", "the_last_copy's_wavenumbers_cm-1": "425 463 685", "structure_Å": "N 8.80 0.68 0.97; N 1.73 2.90 0.18; N 2.19 0.24 0.93; N 0.47 11.62 0.40"}}, {"copies": 8, "per_nm²": 5.1, "mean_of_all_copies_eV": {"rev-vdW-DF2": 0.56, "r²SCAN+rVV10": 0.51, "optB88-vdW": 0.52, "RPBE": 0.99}, "in_rev-vdW-DF2": {"copies_by_their_bonds": {"N to 2 Rh and 2 Si": 4, "N to 1 Rh and 2 Si": 4}, "bonds_to_the_slab_Å": {"N–Rh": "2.02 to 2.43", "N–Si": "1.72 to 1.82"}, "to_the_nearest_other_copy_Å": "2.80 to 2.99", "copies_under_a_slab_atom": 1, "mean_bader_charge_e": -1.76, "work_function_eV": 5.14, "largest_move_of_a_slab_atom_Å": 1.06, "the_last_copy_is_bonded": "N to 1 Rh and 2 Si", "the_last_copy's_wavenumbers_cm-1": "408 449 680", "structure_Å": "N 8.79 0.67 0.94; N 1.66 2.85 0.14; N 2.31 0.26 1.00; N 0.49 11.58 0.43; N -0.59 6.62 0.96; N 6.33 4.67 0.23; N 4.31 2.77 1.33; N 9.86 5.62 0.40"}}, {"copies": 12, "per_nm²": 7.6, "mean_of_all_copies_eV": {"rev-vdW-DF2": 0.52, "r²SCAN+rVV10": 0.46, "optB88-vdW": 0.47, "RPBE": 0.96}, "in_rev-vdW-DF2": {"copies_by_their_bonds": {"N to 2 Rh and 2 Si": 6, "N to 1 Rh and 2 Si": 4, "N to 2 Si": 1, "N to 2 Rh and 1 Si": 1}, "bonds_to_the_slab_Å": {"N–Rh": "2.00 to 2.44", "N–Si": "1.69 to 1.82"}, "to_the_nearest_other_copy_Å": "2.68 to 3.00", "copies_under_a_slab_atom": 4, "mean_bader_charge_e": -1.76, "work_function_eV": 5.46, "largest_move_of_a_slab_atom_Å": 1.19, "the_last_copy_is_bonded": "N to 2 Rh and 1 Si", "the_last_copy's_wavenumbers_cm-1": "336 403 700", "structure_Å": "N -1.24 6.84 1.01; N 8.11 8.87 1.56; N -3.15 10.75 0.29; N 5.91 6.58 1.24; N 1.41 7.33 0.13; N 6.19 4.18 0.08; N 5.57 9.12 0.17; N 0.14 9.69 1.32; N 1.66 4.13 -0.12; N 1.11 12.32 0.26; N 3.88 4.18 1.81; N 2.32 1.62 0.64"}}, {"copies": 16, "per_nm²": 10.1, "mean_of_all_copies_eV": {"rev-vdW-DF2": 0.5, "r²SCAN+rVV10": 0.43, "optB88-vdW": 0.46, "RPBE": 0.94}, "in_rev-vdW-DF2": {"copies_by_their_bonds": {"N to 2 Rh and 2 Si": 7, "N to 1 Rh and 2 Si": 5, "N to 2 Rh and 1 Si": 3, "N to 2 Si": 1}, "bonds_to_the_slab_Å": {"N–Rh": "1.94 to 2.47", "N–Si": "1.70 to 1.81"}, "to_the_nearest_other_copy_Å": "2.68 to 3.00", "copies_under_a_slab_atom": 5, "mean_bader_charge_e": -1.72, "work_function_eV": 5.57, "largest_move_of_a_slab_atom_Å": 1.18, "the_last_copy_is_bonded": "N to 2 Rh and 1 Si", "the_last_copy's_wavenumbers_cm-1": "419 435 738", "structure_Å": "N 3.59 11.63 1.45; N 6.35 4.37 0.10; N 6.53 0.09 0.10; N 9.73 5.78 0.36; N -0.93 4.63 0.69; N 3.92 3.72 1.16; N 1.18 9.58 1.14; N 5.16 6.60 1.57; N -1.23 7.51 1.45; N 1.60 2.90 0.08; N 6.93 9.13 0.70; N 2.90 0.73 1.56; N -3.44 10.04 0.45; N 1.35 7.12 0.06; N 11.45 1.45 0.20; N 8.81 2.41 0.62"}}, {"copies": 20, "per_nm²": 12.6, "mean_of_all_copies_eV": {"rev-vdW-DF2": 0.61, "r²SCAN+rVV10": 0.55, "optB88-vdW": 0.57, "RPBE": 1.07}, "in_rev-vdW-DF2": {"copies_by_their_bonds": {"N to 2 Rh and 2 Si": 10, "N to 2 Rh and 1 Si": 5, "N to 1 Rh and 2 Si": 4, "N to 2 Si": 1}, "bonds_to_the_slab_Å": {"N–Rh": "1.94 to 2.49", "N–Si": "1.67 to 1.85"}, "to_the_nearest_other_copy_Å": "2.47 to 2.96", "copies_under_a_slab_atom": 8, "mean_bader_charge_e": -1.68, "work_function_eV": 5.62, "largest_move_of_a_slab_atom_Å": 1.55, "the_last_copy_is_bonded": "N to 2 Rh and 2 Si", "the_last_copy's_wavenumbers_cm-1": "357 464 815", "structure_Å": "N 8.46 2.43 0.83; N 1.09 9.73 1.10; N 5.58 9.14 0.22; N 7.41 11.49 0.97; N 10.68 4.65 1.26; N 1.40 7.25 0.09; N -0.01 2.24 -0.66; N 6.18 4.20 -0.11; N 5.85 6.55 1.33; N 8.12 8.64 1.64; N -1.27 7.74 1.41; N 2.66 1.51 0.65; N -0.08 5.08 1.44; N 4.04 4.07 1.87; N -3.27 10.79 0.29; N 8.61 5.17 -0.80; N 1.98 4.03 -0.23; N 3.45 11.60 1.56; N 6.60 0.43 0.14; N 10.96 1.86 0.28"}}, {"copies": 21, "per_nm²": 13.3, "mean_of_all_copies_eV": {"rev-vdW-DF2": 0.69, "r²SCAN+rVV10": 0.64, "optB88-vdW": 0.64, "RPBE": 1.15}, "in_rev-vdW-DF2": {"copies_by_their_bonds": {"N to 2 Rh and 2 Si": 8, "N to 2 Rh and 1 Si": 6, "N to 1 Rh and 2 Si": 4, "N to 2 Si": 2, "N to 3 Rh and 2 Si": 1}, "bonds_to_the_slab_Å": {"N–Rh": "1.93 to 2.44", "N–Si": "1.66 to 1.96"}, "to_the_nearest_other_copy_Å": "2.49 to 2.94", "copies_under_a_slab_atom": 8, "mean_bader_charge_e": -1.64, "work_function_eV": 5.8, "moment_of_the_cell_μB": 0.76, "largest_move_of_a_slab_atom_Å": 1.76, "the_last_copy_is_bonded": "N to 2 Rh and 2 Si", "the_last_copy's_wavenumbers_cm-1": "281 468 815", "structure_Å": "N 8.26 8.64 1.58; N 7.63 11.52 0.94; N 2.92 11.61 2.00; N 10.63 1.54 0.29; N 1.06 7.03 0.19; N 0.47 9.64 1.57; N -3.07 10.79 0.27; N 3.89 4.30 1.84; N 1.48 11.07 -0.36; N 2.85 1.59 0.57; N 1.93 4.09 -0.31; N 8.18 2.32 0.80; N -1.56 7.52 1.42; N 10.50 4.43 1.37; N 5.81 6.73 1.32; N 5.75 9.37 0.24; N -0.27 4.89 1.43; N 2.98 8.96 0.80; N -0.06 2.16 -0.60; N 8.53 5.10 -0.72; N 6.07 4.26 -0.04"}}, {"copies": 22, "per_nm²": 13.9, "mean_of_all_copies_eV": {"rev-vdW-DF2": 0.72, "r²SCAN+rVV10": 0.67, "optB88-vdW": 0.68, "RPBE": 1.18}, "in_rev-vdW-DF2": {"copies_by_their_bonds": {"N to 2 Rh and 2 Si": 10, "N to 1 Rh and 2 Si": 6, "N to 2 Rh and 1 Si": 5, "N to 2 Rh": 1}, "bonds_to_the_slab_Å": {"N–Rh": "1.73 to 2.46", "N–Si": "1.67 to 1.84"}, "to_the_nearest_other_copy_Å": "2.33 to 2.95", "copies_under_a_slab_atom": 9, "mean_bader_charge_e": -1.61, "work_function_eV": 5.61, "largest_move_of_a_slab_atom_Å": 1.53, "the_last_copy_is_bonded": "N to 2 Rh and 1 Si", "the_last_copy's_wavenumbers_cm-1": "400 492 624", "structure_Å": "N -3.07 6.81 -0.06; N 10.91 1.88 0.39; N 8.49 5.00 -0.87; N 8.37 2.43 0.82; N -1.20 7.84 1.33; N -0.20 2.17 -0.75; N 1.78 3.79 -0.09; N 6.15 4.18 -0.19; N 1.35 7.20 0.00; N 8.02 8.70 1.62; N 3.53 11.61 1.65; N 5.77 6.49 1.25; N 7.29 11.58 0.88; N 2.21 1.33 1.20; N -3.46 10.80 0.10; N 1.17 12.16 0.04; N 1.58 9.46 1.32; N 4.18 3.68 1.57; N 5.46 9.05 0.20; N -0.84 11.05 1.16; N -0.36 5.26 1.15; N 10.64 4.57 1.39"}}], "denser_layers": "With 23 copies PET-MAD's relaxations left no such layer: two copies came within bonding distance (24 starts); one of the slab's atoms left its site (8 starts). DFT didn't try that count. So the last row is where the search ended, and a real layer may saturate before or after it.", "unevenness": "In rev-vdW-DF2 these counts lie above patches of a thinner and a denser layer: 4 (0.34 eV a cell), 8 (0.44 eV a cell), 12 (0.23 eV a cell), 21 (0.53 eV a cell). Either the copies gather into islands, or the denser layer rebuilds the face, or the cell or the search missed a lower arrangement.", "lower_structures": ["In rev-vdW-DF2, with 12 in the cell, a start in which one of the slab's atoms left its site ended 0.48 eV a cell lower, so that layer is at best metastable.", "In rev-vdW-DF2, with 20 in the cell, a start in which one of the slab's atoms left its site ended 0.61 eV a cell lower, so that layer is at best metastable.", "In rev-vdW-DF2, with 21 in the cell, a start in which one of the slab's atoms left its site ended 1.51 eV a cell lower, so that layer is at best metastable.", "In rev-vdW-DF2, with 22 in the cell, a start in which one of the slab's atoms left its site ended 1.96 eV a cell lower, so that layer is at best metastable."], "doubts": ["Some of these results are doubtful; see the notes after them."], "notes_on_the_results": {"doubts": ["The layer of 21 had the program's warning on its electronic state: cancelled moments.", "With 4, 8, 12, 16, 20, 21, 22 in the cell, atoms of the slab move by up to 1.8 Å, which the listed structures don't show. So those energies include a lifting of atoms or a rebuilding of the face, which wasn't searched for itself. They can lie several eV a cell above the lowest, so no further copy's energy is listed between such a row and the next."]}, "run_times": ["a search for a fragment's layers with the learned potential PET-MAD (120 atoms): 4,163 s on 16 vCPUs (AMD EPYC).", "anneals by molecular dynamics, and relaxations with a learned potential, and not DFT, 8 runs (97 to 118 atoms): 92 to 136 s each on one shared H100.", "relaxations with a learned potential, and not DFT, 8 runs (97 to 118 atoms): 1 to 3 s each on one shared H100.", "rev-vdW-DF2 relaxation of a slab in our DFT code, 32 runs (96 to 118 atoms): 34 to 556 s each on 16 vCPUs (AMD EPYC).", "rev-vdW-DF2 single point on a slab in our DFT code, with a search for lower electronic states, 10 runs (96 to 118 atoms): 20 to 1,077 s each on 16 vCPUs (AMD EPYC).", "r²SCAN+rVV10 single point on a slab in our DFT code, with a search for lower electronic states, 9 runs (96 to 118 atoms): 98 to 727 s each on 16 vCPUs (AMD EPYC).", "optB88-vdW single point on a slab in our DFT code, with a search for lower electronic states, 9 runs (96 to 118 atoms): 34 to 393 s each on 16 vCPUs (AMD EPYC).", "RPBE single point on a slab in our DFT code, with a search for lower electronic states, 9 runs (96 to 118 atoms): 19 to 378 s each on 16 vCPUs (AMD EPYC).", "rev-vdW-DF2 force constants of an adsorbate by finite differences in our DFT code, 8 runs (97 to 118 atoms): 159 to 266 s each on 16 vCPUs (AMD EPYC)."]}